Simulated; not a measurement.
{"step": "MoOCl4* + BH2* → MoOCl3* + BH2Cl*", "face": "Mo(321)", "about": "Part of a network of reactions for the thermal atomic layer deposition of Mo on itself. The slab was cut from the crystal at rev-vdW-DF2's lattice (a = 3.149 Å), and is 8.2 Å thick, with its lowest 45% of atoms held. It has narrow (110) terraces, between close-packed steps. In rev-vdW-DF2's tests of this slab with Cl, CO and an adatom, a finer k-mesh than the energies' moved an energy of adsorption by up to 0.02 eV (0.9%), a wider cell (where the site was the same) by 0.010 eV (0.5%), and more held layers by 0.007 eV (0.4%), where the percentages are of those energies' mean size.", "method": "Plane-wave PAW DFT in our DFT code. rev-vdW-DF2 made the structures and vibrations, from starts that learned potentials proposed, and r²SCAN+rVV10, optB88-vdW and RPBE are single points on those structures. optB88-vdW is close kin to rev-vdW-DF2, so their agreement shows little, and RPBE has no dispersion, so it binds large fragments too weakly. A star marks what is adsorbed. Each fragment is alone in its cell on a clean face, where a film that grows is crowded and rough. Energies are electronic, with no zero-point energy unless they say so. The slab is Mo66, with its lowest 30 atoms held, in a cell of 1.11 nm² by 25 Å, with a dipole correction. Its k-mesh is 2×2 shifted for structures and 3×3 for energies, which are extrapolated from a Gaussian smearing of 0.2 eV. Each energy had a search for lower electronic states. rev-vdW-DF2's also tested for a magnet, and the other methods have spin only where it found one. Reactants and products are each at their lowest found, and apart, from runs that aren't among those timed here. For a metal complex that any cycle doses, a whole silane, H2, O2, O3 and N2O, that is only among the forms in which it lands from the gas.", "search": "The learned potential PET-MAD began 36 scans and 80 guesses with the bonds half made, and refined the lowest.", "known_errors": ["Against 9 binding energies of H, O and small molecules on Ru, Rh and Ir, derived from measurements, the mean absolute error was 0.33 eV (29% of the mean size) in rev-vdW-DF2, 0.49 (43%) in r²SCAN+rVV10, 0.33 (29%) in optB88-vdW and 0.29 (25%) in RPBE. In rev-vdW-DF2, all of them were too strong. RPBE's error is mostly that of NH₃ and two alkanes, which it binds too weakly or not at all. In rev-vdW-DF2, 7 differences between them of over 0.2 eV (0.61 on average) were 25% off, and 100% had the right sign. So rev-vdW-DF2 missed our pass mark (0.2 eV and 25%, with differences under 50% off and 85% right in sign). Trends between faces are barely tested. No measured case had a halogen, a precursor or a large ligand, or was on Mo or a compound.", "In all 26 whole reactions that were checked against tabulated enthalpies (of metal halides, carbonyls and RuO₄), all four methods put the way from the gaseous precursor to the film too far uphill, by a mean 1.6 to 1.9 eV a molecule (47% to 57% of the mean size). Their spread doesn't show this error, and how it's shared among the steps is unknown.", "A random 162 steps were searched again on PET-MAD alone, about three times as hard and from another seed. In rev-vdW-DF2 its top was over 0.1 eV lower (about 14% of a typical barrier) in 24, and that much higher in 11. Only 10 of the lower ones were converged saddles that lead to the products, and those were at most 0.5 eV lower.", "As a test of the program alone, VASP made r²SCAN+rVV10 single points on the same structures for 1099 steps of smaller fragments without spin. Its barriers differed from our DFT code's by a mean 0.004 eV (0.6% of their mean size), and by at most 0.03."], "outcome": "Its barrier is unknown, which doesn't show that the step is slow. The search with the potential found no path from these reactants to these products.", "reaction_energy_eV": {"rev-vdW-DF2": -0.08, "r²SCAN+rVV10": -0.1, "optB88-vdW": -0.12, "RPBE": -0.26, "range": "0.18 eV, 129% of their mean size (0.04 eV without RPBE)", "signs": "agree"}, "run_times": ["a search for a fragment's poses with the learned potential PET-MAD (72 atoms): 441 s on 16 vCPUs (AMD EPYC).", "a search for a step's saddles with the learned potential PET-MAD (75 atoms): 1,919 s on 16 vCPUs (Intel Xeon)."]}